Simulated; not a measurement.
{"formula": "Ga2SbSe4", "space_group": "P4/nnc", "property": "point defect", "of": {"defect": "Se vacancy"}, "method": {"name": "r²SCAN+rVV10 supercell at one k-point, searched from several starting structures in PBEsol, corrected for its size, and set against HSE06's band edges", "program": "VASP 6.6.1, with our DFT code for the band edges and the permittivity, and pydefect 0.10.1 for the correction", "known_error": "Seven anion vacancies' levels were 0.6 eV from measured ones on average; formation energies were 0.5 eV off for Schottky and Frenkel pairs, nearly all in halides, and a like calculation of neutral oxygen vacancies was 0.8 eV off."}, "notes": ["Charges from +2 to −4 were calculated, in a supercell of 56 atoms whose images lie 10.8 Å apart. There, at one mean-value k-point, away from Γ, VASP relaxed 23 defect structures with PBEsol, and then, with r²SCAN+rVV10, the best at each charge that the defect held. A relaxation stops, often at its first step in the second functional, once it is predicted to gain under 4 meV more in the first or 8 meV in the second, and that gain is counted. One that runs out of steps may have up to 50 meV left. The size correction (after Kumagai and Oba) uses a static permittivity of 11 to 27 by axis.", "The remaining notes are on the crystal's structure and ground state.", "The gap in r²SCAN+rVV10 is typically 20 to 30% too narrow, by our tests."], "caution": "Some of these results are doubtful; see the notes after them.", "structure": {"origin_choice": 2, "cell": {"a": 7.666, "c": 12.523}, "sites": [["Ga", "4c", 0.25, 0.75, 0.75], ["Ga", "4d", 0.25, 0.75, 0], ["Sb", "4e", 0.25, 0.25, 0.128], ["Se", "16k", 0.0746, 0.585, 0.126]], "relaxed_in": "r²SCAN+rVV10", "starting_structure": "a guess, made by putting other elements into another crystal's structure, and relaxing or resizing it with learned potentials"}, "values": {"host_band_gap_eV": 2.48, "stable_charges": [2, 0, -2, -3], "transition_levels": [{"charges": "+2/0", "above_valence_band_eV": 0.79, "below_conduction_band_eV": 1.69}, {"charges": "0/-2", "above_valence_band_eV": 1.44, "below_conduction_band_eV": 1.05}, {"charges": "-2/-3", "above_valence_band_eV": 1.88, "below_conduction_band_eV": 0.6}], "formation_energy_with_fermi_level_at_valence_band_top_eV": {"+2": 0.36, "+1": 1.52, "0": 1.94, "-1": 3.54, "-2": 4.81, "-3": 6.7, "-4": 9.3}, "formation_energy_with_fermi_level_in_mid_gap_eV": 1.94, "growth_for_these_energies": {"favours_the_defect": "most", "chemical_potentials_from_elements_at_0_K_eV": {"Se": -0.52}, "in_equilibrium_with": ["elemental Sb", "solid Ga₂Se₃ from the Materials Project"]}, "opposite_growth": {"chemical_potentials_from_elements_at_0_K_eV": {"Se": -0.4}, "in_equilibrium_with": ["solid Ga₂Se₃ from the Materials Project", "solid Sb₂Se₃ from the Materials Project"], "adds_to_formation_energy_eV": 0.12}, "unpaired_electrons": {"+2": 0, "0": 0, "-2": 0, "-3": 1}, "capture_of_a_carrier": {"charge_before": -2, "captures": "hole", "zero_phonon_line_eV": 1.27, "relaxation_energy_eV": 0.48, "mean_phonon_energy_meV": 15, "huang_rhys_factor": 32.6, "classical_barrier_to_nonradiative_capture_eV": 0.32, "emission_peak_if_radiative_eV": 0.79, "emission_width_at_300_K_eV": 0.38}}, "ground_state": {"method": "r²SCAN+rVV10", "program": "our DFT code", "energy_above_hull_meV_per_atom": 0, "magnetic_order": "none"}, "notes_on_the_results": {"notes": ["Aligned by the mean electrostatic potential, HSE06's valence-band top lies 0.20 eV below r²SCAN+rVV10's, and its conduction-band bottom 0.26 eV above r²SCAN+rVV10's, whose gap is 2.02 eV with the supercell's settings. These values leave out spin–orbit coupling, which narrows the ground state's gap by 0.07 eV. Unless it is said below, a deep level stays put while those edges move, so its depth changes by that edge's shift.", "The level (+2/0) takes more than one electron at once (negative U), and there the charge +1 lies 0.37 eV higher. The level (0/−2) takes more than one electron at once (negative U), and there the charge −1 lies 0.17 eV higher.", "At a charge of 0, its 2 nearest Ga (at first 2.42 Å away) move about 0.25 Å inwards, and its nearest Sb (at first 2.90 Å away) moves about 0.05 Å outwards. At a charge of +2, one Ga atom nearby moves 1.1 Å away from the site, and then has 4 Se at 2.35 to 2.81 Å, while one other Ga atom moves 1.0 Å away from the site. At a charge of −2, one Sb atom nearby moves 1.0 Å towards the site, and then has 2 Se at 2.76 to 3.25 Å, 2 Ga at 2.78 to 3.13 Å and 1 Sb at 3.05 Å. At a charge of −3, with one unpaired electron and 55% of the atoms' spin on one Sb, one Sb atom nearby moves 1.5 Å towards the site, and then has 2 Ga at 2.64 to 2.85 Å and 1 Sb at 3.14 Å.", "At a charge of −4 it or the atoms near it can rearrange, but the best such structure that was found misses being stable by 0.12 eV where it comes nearest: its 2 nearest Ga (at first 2.42 Å away) move about 0.75 Å inwards, and its nearest Sb (at first 2.90 Å away) moves about 0.35 Å inwards.", "At a charge of −2 the defect can capture a hole from the valence-band top, which frees 1.27 eV. The atoms then move, by 5.2 amu^½ Å in mass-weighted distance, and give 0.48 eV to phonons, so the emission peaks at 0.79 eV. Of that relaxation, 0.10 eV is the correction for the cell's size, mostly for the ions' polarisation beyond it. The motion and its forces are only those within the cell. By the forces that set off that motion, the phonons' mean energy is 15 meV, and so the Huang–Rhys factor is 33. That makes the band 0.20 eV wide at half its height in the cold, and 0.38 eV at 300 K. The two states' parabolas cross 0.32 eV up, which is the classical barrier to capture without light. Any error in HSE06's gap passes into these energies. This capture is at the level (−1/−2), 1.27 eV above the valence-band top and 1.21 eV below the conduction-band bottom. That isn't among the levels above, since the state at a charge of −1 misses being stable by 0.17 eV where it comes nearest. In that state, with one unpaired electron and 51% of the atoms' spin on one Ga and one Sb, its 2 nearest Ga (at first 2.42 Å away) move about 0.15 Å inwards, and its nearest Sb (at first 2.90 Å away) moves about 0.75 Å inwards. Stiff modes rule the phonons' mean energy, so the Huang–Rhys factor is a lower bound. The hole is taken from its band's edge, though by this method it first traps itself in this crystal, by perhaps 0.19 eV, which would lower the zero-phonon line by as much. In our tests in GaN, this method's emission peaks were 0.15 to 0.9 eV too low.", "With the Fermi level less than 0.25 eV below the conduction-band bottom its energy is below zero, so it would form until it had pushed the Fermi level back.", "Only the nearest neighbours are listed, so longer bonds may be left out. HSE06 often makes so wide a gap too narrow, by a few tenths of an eV or, in the widest, by over 2 eV, so levels may lie further from one edge or both than is given, and one just inside the true gap may be missed. The edges' error also passes into the formation energies of charged states, and of those with a shallow or localised carrier."]}, "run_times": {"this_property": ["Our DFT code, r²SCAN single point (28 atoms, 18 k-points): 26 s on 4 vCPUs (Intel Xeon).", "Our DFT code, r²SCAN single point (28 atoms, 75 k-points): 8 s on 16 vCPUs (AMD EPYC).", "Our DFT code, r²SCAN single point with band energies (28 atoms, 18 k-points, bands at 24 k-points): 14 s on 16 vCPUs (AMD EPYC).", "Our DFT code, r²SCAN single point with band energies, 2 runs (28 atoms): 25 s (18 k-points, bands at 3 k-points) and 49 s (32 k-points, bands at 4 k-points) on 4 vCPUs (Intel Xeon).", "Our DFT code, HSE06 single point with band energies (28 atoms, 18 k-points, bands at 2 k-points): 3.5 min on 32 vCPUs (Intel Xeon).", "Our DFT code, r²SCAN DFPT Γ-point phonons, permittivity and Born charges with their ground state (28 atoms, 36 k-points, further k-points of its own for the field's response): 1.7 min on 16 vCPUs (AMD EPYC).", "pydefect, finite-size charge corrections, 26 runs: 2 to 3 s each on 4 vCPUs (AMD EPYC), summing to 60 s.", "Its runs, timed or not, include those on the perfect crystal, and any on an element, but not those behind its hull of competing phases."]}}